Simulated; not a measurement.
{"formula": "C14H11LiO4", "space_group": "P-1", "property": "band gap under pressure", "method": {"name": "r²SCAN+rVV10, from cells of slightly less and more volume with the shape and atoms relaxed, at 0 K", "program": "dft", "known_error": "In our tests of r²SCAN on nine mostly stiff crystals without moments, the gap's dE/d ln V was on average 1.0 eV from the measured one and its dE/dP 7 meV per GPa, though a soft crystal's error per GPa can be many times that."}, "notes": ["Its molecules, chains or layers are only weakly bound to one another, so the modulus, and any slope per GPa, is rough.", "The remaining notes are on the crystal's structure and ground state.", "The gap in r²SCAN+rVV10 is typically 20 to 30% too narrow, by our tests."], "values": {"gap_slope_with_pressure_meV_per_GPa": -156, "gap_slope_with_log_volume_eV": 1.77, "least_direct_gap_slope_with_log_volume_eV": 1.58, "hydrostatic_bulk_modulus_GPa": 11.3}, "structure": {"cell": {"a": 5.359, "b": 8.265, "c": 13.14, "alpha": 95.68, "beta": 94.6, "gamma": 95.04}, "sites": [["Li", "2i", 0.2034, 0.0586, 0.0614], ["H", "2i", 0.0467, 0.1635, 0.6307], ["H", "2i", 0.0278, 0.444, 0.9216], ["H", "2i", 0.079, 0.2206, 0.2246], ["H", "2i", 0.1387, 0.3697, 0.3989], ["H", "2i", 0.1622, 0.7743, 0.2094], ["H", "2i", 0.185, 0.6673, 0.4798], ["H", "2i", 0.3712, -0.0054, 0.2929], ["H", "2i", 0.3631, 0.4583, 0.2624], ["H", "2i", 0.4161, 0.7665, 0.0404], ["H", "2i", 0.444, 0.3235, 0.6035], ["H", "2i", 0.4291, 0.1423, 0.4672], ["C", "2i", 0.0118, 0.2948, 0.7778], ["C", "2i", 0.0292, 0.7131, 0.6241], ["C", "2i", 0.0615, 0.7977, 0.7218], ["C", "2i", 0.1288, 0.2608, 0.6884], ["C", "2i", 0.1194, 0.4173, 0.8523], ["C", "2i", 0.2119, 0.7338, 0.5559], ["C", "2i", 0.278, 0.9035, 0.7519], ["C", "2i", 0.3164, 0.9948, 0.857], ["C", "2i", 0.3533, 0.3498, 0.6732], ["C", "2i", 0.3451, 0.5057, 0.8374], ["C", "2i", 0.4277, 0.8398, 0.5855], ["C", "2i", 0.4618, 0.4717, 0.7476], ["C", "2i", 0.461, 0.9234, 0.6832], ["C", "2i", 0.4616, 0.6394, 0.9138], ["O", "2i", 0.1379, 0.9928, 0.9135], ["O", "2i", 0.3388, 0.6643, 0.9958], ["O", "2i", 0.344, 0.2774, 0.0992], ["O", "2i", 0.4673, 0.931, 0.115]], "relaxed_in": "r²SCAN+rVV10", "starting_structure": "a measured one from the Crystallography Open Database"}, "ground_state": {"method": "r²SCAN+rVV10", "program": "dft", "energy_above_hull_meV_per_atom": 153, "band_gap_eV": 3.69, "magnetic_order": "none"}, "notes_on_the_results": {"notes": ["With 2% less and more volume (steps of 0.02 in ln V), and the shape and atoms relaxed, the pressure changes by +0.25 and −0.20 GPa, which is a bulk modulus of 11.3 GPa. Each 1% of volume changes a by 0.08%, b by 0.51% and c by 0.49%, and the angles too.", "The r²SCAN+rVV10 gap changes by −36 meV when squeezed and by +35 meV when stretched, so dE/d ln V is 1.77 eV and dE/dP is −156.3 meV per GPa.", "The least direct gap changes by −33 meV when squeezed and by +30 meV when stretched, so its dE/d ln V is 1.58 eV and its dE/dP is −139.9 meV per GPa.", "The remaining notes are on the crystal's structure and ground state.", "Its volume ends 5% smaller than in the measured structure from which it began. The calculation leaves out thermal and zero-point expansion."]}, "run_times": {"this_property": ["r²SCAN+rVV10 relaxation in a fixed cell, 11 runs (60 atoms, 80 k-points): from 26 s (1 step) to 95 s (5 steps) on 16 vCPUs, summing to 12 min.", "r²SCAN+rVV10 single point with band energies, 3 runs (60 atoms, bands at 45 k-points): from 9 s to 18 s (both of those: 18 k-points) on 16 vCPUs (AMD EPYC), summing to 42 s.", "Together these used 3.4 vCPU-hours."]}}